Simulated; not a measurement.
{"formula": "MgFe(CO3)2", "space_group": "P-1", "property": "magnetic ground state among collinear orders", "method": {"name": "r²SCAN+U (U = 2.5 eV on Fe)", "program": "dft", "known_error": "On oxides and halides with a U in our tests, it told rightly whether a magnet has a net moment or is an antiferromagnet in 158 of 184, missed measured ordered moments by 0.3 μB on average, and gave an order to 10 of 11 that really have none. Its competing phases and elements may have used one too. Put on one zero, their energies agreed within 0.13 meV per atom in nine of ten, but about one magnetic run in fifty ended in another state."}, "notes": ["The moments are spins alone, and a site's is that within a sphere whose radius is about 0.4 of its atom's shortest bond.", "The crystal's structure is within 0.1 Å of space group R-3.", "In our tests on oxides, the gap in r²SCAN with a U missed measured ones by 0.5 eV on average, and was about as often too wide as too narrow.", "With a U, an order of the d orbitals can distort a crystal far more than it really does."], "caution": "Some of these results are doubtful; see the notes after them.", "structure": {"cell": {"a": 4.648, "b": 4.678, "c": 5.712, "alpha": 90.54, "beta": 113.68, "gamma": 119.73}, "sites": [["Mg", "1a", 0, 0, 0], ["Fe", "1g", 0, 0.5, 0.5], ["C", "2i", 0.496, 0.7484, 0.2454], ["O", "2i", 0.2249, 0.2449, 0.7552], ["O", "2i", 0.2246, 0.4709, 0.2464], ["O", "2i", 0.4863, 0.0179, 0.2447]], "relaxed_in": "r²SCAN+U (U = 2.5 eV on Fe)", "starting_structure": "a calculated one from the Materials Project"}, "values": {"magnetic_order": "antiferromagnetic", "kind_of_order_is_decided_in_this_method": false, "net_moment_μB_per_formula_unit": 0.0, "site_moments_μB": {"Fe": [3.51, -3.51]}, "list_of_orders": [{"order": "the ground state's order (spins opposed in none of the Fe–Fe pairs at 4.65 Å, all at 4.68 Å, half at 5.72 Å and none at 5.74 Å)", "energy_meV_per_magnetic_atom": -0.5}, {"order": "spins opposed in none of the Fe–Fe pairs at 4.65 Å, all at 4.68 Å, half at 5.72 Å and all at 5.74 Å", "energy_meV_per_magnetic_atom": -0.4}, {"order": "spins opposed in all of the Fe–Fe pairs at 4.65 Å, half at 4.68 Å, half at 5.72 Å and none at 5.74 Å", "energy_meV_per_magnetic_atom": 0.0}, {"order": "parallel spins", "energy_meV_per_magnetic_atom": 0}]}, "ground_state": {"method": "r²SCAN+U", "program": "dft", "energy_above_hull_meV_per_atom": 0}, "notes_on_the_results": {"notes": ["By their coarse meshes of k-points, the list's energies can be several meV off.", "The lowest orders that were compared lie within 1 meV per magnetic atom of each other, so in this method the crystal would order only below about 10 K, if at all, unless other pairs of spins couple more strongly.", "The crystal's relaxation began in space group R-3 with 10 atoms in the primitive cell, and didn't keep that symmetry.", "The magnetic order is undecided, since the lowest states are too close to rank with confidence. One of them has a net moment of 4.0 μB per formula unit, and the values are for another. Spins are parallel out to 4.65 Å, and opposed in all of the Fe–Fe pairs at 4.68 Å and in half at 5.72 Å. The spins form alternating (010) layers, 3.9 Å apart.", "This is the lowest state found from nine collinear starts. The list's distances and energies, per Fe, are from rougher runs with fewer k-points, on the structure relaxed from parallel spins. With the full k-points, and relaxed only where that promised a gain, this state lies 0.5 meV per Fe below parallel spins. Relaxing this order promised next to no gain, so its structure is the one to which the parallel start relaxed. The gap depends on the order: in r²SCAN+U and on the same k-points, another state, with a net moment of 4.0 μB per formula unit, has a gap that is 0.20 eV narrower. The list leaves out further states, from 0.0 up.", "The electrons with a U may settle in several states, and this is the lowest that a search found in this cell. The orbitals with a U have less symmetry than the starting structure, and the atoms were free to follow. A run that starts from free atoms' orbitals, with high parallel spins, ends instead in a metal. That lies 86 meV per atom above the lowest state that a search of the orbitals finds, with both on a starting guess that a learned potential had relaxed and DFT hadn't."]}}